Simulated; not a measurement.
{"formula": "Ca2FeVO6", "space_group": "P2_1/c", "property": "orbital make-up of the electronic states", "method": {"name": "r²SCAN+U (U = 2.5 eV on Fe and 1 eV on V), with Löwdin's projections of the states", "program": "our DFT code", "known_error": "In our tests on eleven compounds of Cr to Ni, VASP's U, which acts on other orbitals than our DFT code's, gave the d states 1 to 9 points more of the valence edge, in one made the lowest empty state another band's, and moved the d states' centre up by up to 0.4 eV and the anion's p down by up to 0.6 in the five where those were compared, while another choice of orbitals often changes a share by 10 to 60% of itself."}, "notes": ["Our DFT code projects the states on free atoms' orbitals, made orthogonal by Löwdin's method, and our own script averages over energy, so counts and shares are approximate.", "A shell's centre is the mean energy of the middle 80% of its filled states, over all its element's atoms, and its marks are the means around their 10% and 90% points. Its count includes its share of the bonds, so a formally empty shell has one too.", "What a shell has below the lowest energy that is counted, as in the 2s bands of N, O and F, is left out, so its count can be short.", "Energies are from the valence-band top, and states are counted down to −12 eV. A shell may have gaps between its marks, so its centre is a mean and needn't be a level. Weight in a distant band can pull a mark far out, and the centre too.", "The U lowers the filled states of the shell that it acts on and raises the empty ones, so these figures depend on its size.", "The shares of the highest filled and the lowest empty state are means over any states that are degenerate with them. Those within 0.3 eV can differ, since a flatter band nearby can outweigh that state.", "The rest of the states lies in shells that aren't named, such as most elements' outer s, or in no orbital, as between the atoms. Most metals' empty p shells aren't projected on, so their neighbours' counts and shares take in part of that weight.", "The empty d shell of Ca is projected on for the shares, and not for the counts.", "The d shell of Ca is wide enough to take in part of the neighbours' states, so its weight in the filled states can be too high.", "The remaining notes are on the crystal's structure and ground state.", "In our tests on oxides, the gap in r²SCAN with a U missed measured ones by 0.5 eV on average, and was about as often too wide as too narrow.", "r²SCAN+U can choose the wrong magnetic order, or give one to a crystal that really has none."], "structure": {"cell": {"a": 5.318, "b": 5.414, "c": 9.246, "beta": 125.19}, "sites": [["Ca", "4e", 0.2402, 0.0449, 0.7495], ["Fe", "2a", 0, 0, 0], ["V", "2d", 0.5, 0, 0.5], ["O", "4e", 0.1788, 0.201, 0.4611], ["O", "4e", 0.2599, 0.7178, 0.4592], ["O", "4e", 0.3346, 0.0181, 0.2586]], "relaxed_in": "r²SCAN+U (U = 2.5 eV on Fe and 1 eV on V)", "starting_structure": "a guess, made by putting other elements into a known structure and scaling its cell"}, "values": {"filled_shells": {"Fe 3d": {"electrons_per_atom": 5.6, "centre_eV": -5.57, "lower_mark_eV": -6.7, "upper_mark_eV": -1.5}, "V 3d": {"electrons_per_atom": 2.8, "centre_eV": -3.83, "lower_mark_eV": -5.2, "upper_mark_eV": -1.8}, "O 2p": {"electrons_per_atom": 5.1, "centre_eV": -2.43, "lower_mark_eV": -4.8, "upper_mark_eV": -0.6}}, "shares_within_0.3_eV_of_the_valence_band_top_percent": {"O 2p": 80, "Fe 3d": 13, "V 3d": 3, "Ca 3d": 1, "the rest": 3}, "shares_within_0.3_eV_of_the_conduction_band_bottom_percent": {"V 3d": 62, "Fe 3d": 19, "O 2p": 15, "Ca 3d": 2, "the rest": 2}, "shares_of_the_highest_filled_state_percent": {"O 2p": 83, "Fe 3d": 12, "Ca 3d": 1, "V 3d": 1, "the rest": 3}, "shares_of_the_lowest_empty_state_percent": {"V 3d": 62, "Fe 3d": 22, "O 2p": 11, "Ca 3d": 2, "the rest": 3}}, "ground_state": {"method": "r²SCAN+U", "program": "our DFT code", "energy_above_hull_meV_per_atom": 55, "magnetic_order": "antiferromagnetic"}, "run_times": {"this_property": ["Our DFT code, r²SCAN+U single point with density of states, 2 runs (40 atoms, 45 k-points, 490-point k-mesh for the density of states, spin-polarised): 2.1 to 2.4 min each on 16 vCPUs (AMD EPYC).", "Of these, the runs added for the analysis of the shells (methods run: r²SCAN+U) used 34 vCPU-minutes.", "Of these, the runs added for the analysis of the band edges (methods run: r²SCAN+U) used 38 vCPU-minutes.", "A calculation may also rest on runs that weren't added for it."]}}